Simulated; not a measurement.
{"series": "Fluorite oxides with 4 Gd on cation sites and 2 anion vacancies, in a cell of 32 formula units, as a (111) film at 0% strain", "what_changes": "the host", "about": "These values are gathered from the members' own records, and the series may have further members that aren't given here. A pair of members is compared in the methods that have both. The methods disagree on it if two put it in opposite orders, each by more than any stated margin, and it's otherwise too close to tell if one is within that margin. Signs are counted likewise. A percentage is null where the mean size is within the margin. Agreement between methods doesn't show that they're right.", "quantities": [{"quantity": "the monoclinic (P2₁/c) phase's energy over that of the polar phase in the film's named orientation, in meV per formula unit", "methods_and_checks": ["DFT, from structures that the learned potential PET-MAD proposed. Each semilocal functional has its own relaxations, and any other method is a single point on those of r²SCAN+rVV10. A film is a bulk cell, strained from its own composition's stress-free polar phase. This phase takes its lowest orientation on that plane in r²SCAN+rVV10, while the polar one that it's set against isn't turned. The other methods mostly keep that orientation, which needn't be their lowest. The nearest checks against measurements follow, for r²SCAN+rVV10. The tetragonal phase's energy over the monoclinic's at 0 K, against the heats of that change in hot HfO2 and ZrO2: 28% too high on 2 values (mark 30%); the change is 98% off. This missed our marks. Whether the dopants with which one lab found a high remanent polarisation (Y, La, Sr, Ba, Nd, Sm and Er) favour polar over monoclinic HfO2, at 6.25%, more than those with a low one (Al, Ga, In, Mg, Co and Ni): 42 of 42 pairs go the right way. This met our marks. The order within either group wasn't tested. Which way HfO2's phases move with more Y, Sr, Ba, Mg or Ce, against experiment: 5 of 6 go the right way. This met our marks. The wrong one is Mg's."], "members": [{"member": "Hf0.5Zr0.5O2", "note": "Its own record lists a doubt. The cell that is listed as the monoclinic phase is strongly distorted, and lies 27% of the way to the polar phase.", "r²SCAN": 76.5, "PBEsol": 73.1, "LDA": 79.3, "HSE06": 87.0}, {"member": "HfO2", "r²SCAN": 80.2, "PBEsol": 76.0, "LDA": 82.6, "HSE06": 97.4}, {"member": "ZrO2", "note": "Its own record lists a doubt. Of two searches for the stress-free polar phase, before any neutral vacancy was added, the less distorted cell was kept, which lay 16% of the way to another phase or variant. The other, at 45%, was 22 meV per formula unit lower in r²SCAN+rVV10.", "r²SCAN": 56.0, "PBEsol": 51.7, "LDA": 56.3, "HSE06": 61.2}]}, {"quantity": "the tetragonal (P4₂/nmc) phase's energy over that of the polar phase in the film's named orientation, in meV per formula unit", "methods_and_checks": ["DFT, from structures that the learned potential PET-MAD proposed. Each semilocal functional has its own relaxations, and any other method is a single point on those of r²SCAN+rVV10. A film is a bulk cell, strained from its own composition's stress-free polar phase. This phase takes its lowest orientation on that plane in r²SCAN+rVV10, while the polar one that it's set against isn't turned. The other methods mostly keep that orientation, which needn't be their lowest. The nearest checks against measurements follow, for r²SCAN+rVV10. The tetragonal phase's energy over the monoclinic's at 0 K, against the heats of that change in hot HfO2 and ZrO2: 28% too high on 2 values (mark 30%); the change is 98% off. This missed our marks. Whether the dopants with which one lab found a high remanent polarisation (Y, La, Sr, Ba, Nd, Sm and Er) favour polar over monoclinic HfO2, at 6.25%, more than those with a low one (Al, Ga, In, Mg, Co and Ni): 42 of 42 pairs go the right way. This met our marks. The order within either group wasn't tested. Which way HfO2's phases move with more Y, Sr, Ba, Mg or Ce, against experiment: 5 of 6 go the right way. This met our marks. The wrong one is Mg's."], "members": [{"member": "Hf0.5Zr0.5O2", "note": "In r²SCAN+rVV10 the tetragonal cell is nearer to the cubic phase than to the tetragonal one. Its own record lists a doubt. The cell that is listed as tetragonal is so only on average. It has distorted with the cell's own period, and only 52% of the Hf and Zr that could have eight bonds keep them. An undistorted tetragonal phase would lie higher.", "r²SCAN": -15.0, "PBEsol": -20.6, "LDA": -35.8, "HSE06": -16.4}, {"member": "HfO2", "note": "Its own record lists a doubt. The cell that is listed as tetragonal is so only on average. It has distorted with the cell's own period, and only 57% of the Hf and Zr that could have eight bonds keep them. An undistorted tetragonal phase would lie higher.", "r²SCAN": -3.2, "PBEsol": -9.5, "LDA": -21.8, "HSE06": -8.0}, {"member": "ZrO2", "note": "Its own record lists a doubt. Of two searches for the stress-free polar phase, before any neutral vacancy was added, the less distorted cell was kept, which lay 16% of the way to another phase or variant. The other, at 45%, was 22 meV per formula unit lower in r²SCAN+rVV10. The cell that is listed as tetragonal is so only on average. It has distorted with the cell's own period, and only 62% of the Hf and Zr that could have eight bonds keep them. An undistorted tetragonal phase would lie higher.", "r²SCAN": -41.9, "PBEsol": -46.1, "LDA": -66.0, "HSE06": -41.0}]}, {"quantity": "the best-oriented polar phase's energy over that of the polar phase in the film's named orientation, in meV per formula unit", "methods_and_checks": ["DFT, from structures that the learned potential PET-MAD proposed. Each semilocal functional has its own relaxations, and any other method is a single point on those of r²SCAN+rVV10. A film is a bulk cell, strained from its own composition's stress-free polar phase. This phase takes its lowest orientation on that plane in r²SCAN+rVV10, while the polar one that it's set against isn't turned. The other methods mostly keep that orientation, which needn't be their lowest. The nearest checks against measurements follow, for r²SCAN+rVV10. The tetragonal phase's energy over the monoclinic's at 0 K, against the heats of that change in hot HfO2 and ZrO2: 28% too high on 2 values (mark 30%); the change is 98% off. This missed our marks. Whether the dopants with which one lab found a high remanent polarisation (Y, La, Sr, Ba, Nd, Sm and Er) favour polar over monoclinic HfO2, at 6.25%, more than those with a low one (Al, Ga, In, Mg, Co and Ni): 42 of 42 pairs go the right way. This met our marks. The order within either group wasn't tested. Which way HfO2's phases move with more Y, Sr, Ba, Mg or Ce, against experiment: 5 of 6 go the right way. This met our marks. The wrong one is Mg's."], "members": [{"member": "Hf0.5Zr0.5O2", "r²SCAN+rVV10": 0.0, "r²SCAN": 0.0, "PBEsol": 0.0, "LDA": 0.0, "HSE06": 0.0}, {"member": "HfO2", "r²SCAN+rVV10": 0.0, "r²SCAN": 0.0, "PBEsol": 0.0, "LDA": 0.0, "HSE06": 0.0}, {"member": "ZrO2", "note": "Its own record lists a doubt. Of two searches for the stress-free polar phase, before any neutral vacancy was added, the less distorted cell was kept, which lay 16% of the way to another phase or variant. The other, at 45%, was 22 meV per formula unit lower in r²SCAN+rVV10.", "r²SCAN+rVV10": 0.0, "r²SCAN": 0.0, "PBEsol": 0.0, "LDA": 0.0, "HSE06": 0.0}], "agreement": {"margin": 2.0, "all methods": {"on_each_member's_sign": {"agree": 0, "disagree": 0, "too_close_to_tell": 3}, "on_each_pair's_order": {"agree": 0, "disagree": 0, "too_close_to_tell": 3}}, "r²SCAN against r²SCAN+rVV10": {"on_each_member's_sign": {"agree": 0, "disagree": 0, "too_close_to_tell": 3}, "on_each_pair's_order": {"agree": 0, "disagree": 0, "too_close_to_tell": 3}, "mean_difference": 0.0, "mean_absolute_difference_as_percent_of_the_mean_size": null, "mean_absolute_difference_in_changes_between_members_as_percent_of_their_mean_size": null}, "PBEsol against r²SCAN+rVV10": {"on_each_member's_sign": {"agree": 0, "disagree": 0, "too_close_to_tell": 3}, "on_each_pair's_order": {"agree": 0, "disagree": 0, "too_close_to_tell": 3}, "mean_difference": 0.0, "mean_absolute_difference_as_percent_of_the_mean_size": null, "mean_absolute_difference_in_changes_between_members_as_percent_of_their_mean_size": null}, "LDA against r²SCAN+rVV10": {"on_each_member's_sign": {"agree": 0, "disagree": 0, "too_close_to_tell": 3}, "on_each_pair's_order": {"agree": 0, "disagree": 0, "too_close_to_tell": 3}, "mean_difference": 0.0, "mean_absolute_difference_as_percent_of_the_mean_size": null, "mean_absolute_difference_in_changes_between_members_as_percent_of_their_mean_size": null}, "HSE06 against r²SCAN+rVV10": {"on_each_member's_sign": {"agree": 0, "disagree": 0, "too_close_to_tell": 3}, "on_each_pair's_order": {"agree": 0, "disagree": 0, "too_close_to_tell": 3}, "mean_difference": 0.0, "mean_absolute_difference_as_percent_of_the_mean_size": null, "mean_absolute_difference_in_changes_between_members_as_percent_of_their_mean_size": null}}}, {"quantity": "the polar phase's gap, in eV", "methods_and_checks": ["DFT, from structures that the learned potential PET-MAD proposed. Each semilocal functional has its own relaxations, and any other method is a single point on those of r²SCAN+rVV10. A film is a bulk cell, strained from its own composition's stress-free polar phase. The gap counts a defect's level. The nearest checks against measurements follow. The HSE06 gap, against a film of Hf0.5Zr0.5O2: 6% too high on 1 value (mark 10%). This met our marks."], "members": [{"member": "Hf0.5Zr0.5O2", "r²SCAN+rVV10": 4.14, "r²SCAN": 4.18, "PBEsol": 3.72, "LDA": 3.71, "HSE06": 5.27}, {"member": "HfO2", "r²SCAN+rVV10": 4.23, "r²SCAN": 4.29, "PBEsol": 3.8, "LDA": 3.8, "HSE06": 5.38}, {"member": "ZrO2", "note": "Its own record lists a doubt. Of two searches for the stress-free polar phase, before any neutral vacancy was added, the less distorted cell was kept, which lay 16% of the way to another phase or variant. The other, at 45%, was 22 meV per formula unit lower in r²SCAN+rVV10.", "r²SCAN+rVV10": 3.91, "r²SCAN": 3.97, "PBEsol": 3.49, "LDA": 3.49, "HSE06": 5.01}], "agreement": {"margin": 0.03, "all methods": {"on_each_member's_sign": {"agree": 3, "disagree": 0}, "on_each_pair's_order": {"agree": 3, "disagree": 0}}, "r²SCAN against r²SCAN+rVV10": {"on_each_member's_sign": {"agree": 3, "disagree": 0}, "on_each_pair's_order": {"agree": 3, "disagree": 0}, "mean_difference": 0.0533, "mean_absolute_difference_as_percent_of_the_mean_size": 1.3, "mean_absolute_difference_in_changes_between_members_as_percent_of_their_mean_size": 6.2}, "PBEsol against r²SCAN+rVV10": {"on_each_member's_sign": {"agree": 3, "disagree": 0}, "on_each_pair's_order": {"agree": 3, "disagree": 0}, "mean_difference": -0.423, "mean_absolute_difference_as_percent_of_the_mean_size": 10.3, "mean_absolute_difference_in_changes_between_members_as_percent_of_their_mean_size": 3.1}, "LDA against r²SCAN+rVV10": {"on_each_member's_sign": {"agree": 3, "disagree": 0}, "on_each_pair's_order": {"agree": 3, "disagree": 0}, "mean_difference": -0.427, "mean_absolute_difference_as_percent_of_the_mean_size": 10.4, "mean_absolute_difference_in_changes_between_members_as_percent_of_their_mean_size": 3.1}, "HSE06 against r²SCAN+rVV10": {"on_each_member's_sign": {"agree": 3, "disagree": 0}, "on_each_pair's_order": {"agree": 3, "disagree": 0}, "mean_difference": 1.13, "mean_absolute_difference_as_percent_of_the_mean_size": 27.5, "mean_absolute_difference_in_changes_between_members_as_percent_of_their_mean_size": 15.6}}}, {"quantity": "the barrier to uniform reversal across the cation planes, in meV per formula unit", "methods_and_checks": ["DFT, from structures that the learned potential PET-MAD proposed. Each semilocal functional has its own relaxations, and any other method is a single point on those of r²SCAN+rVV10. A film is a bulk cell, strained from its own composition's stress-free polar phase. A barrier is its top over the starting state, so it leaves out the larger climb from any lower structure on the way. Barriers have no measured values. The nearest checks against measurements follow, for r²SCAN+rVV10. The steepest slope of a uniform reversal's energy against its polarisation, on the route where it's least, against the coercive fields along c of (111) HfO2 films with Ce, Y or Zr: 7.7 times as large on 5 values (mark 50%). This missed our marks. Films switch by nuclei and moving walls."], "members": [{"member": "Hf0.5Zr0.5O2", "r²SCAN+rVV10": 167.3, "r²SCAN": 175.4, "PBEsol": 164.8, "LDA": 166.3, "HSE06": 192.1}, {"member": "HfO2", "r²SCAN+rVV10": 180.8, "r²SCAN": 189.7, "PBEsol": 176.8, "LDA": 177.6, "HSE06": 203.9}, {"member": "ZrO2", "note": "No value, as the reversed state relaxed to a structure nearer to the tetragonal phase."}], "agreement": {"margin": 2.0, "all methods": {"on_each_member's_sign": {"agree": 2, "disagree": 0}, "on_each_pair's_order": {"agree": 1, "disagree": 0}}, "r²SCAN against r²SCAN+rVV10": {"on_each_member's_sign": {"agree": 2, "disagree": 0}, "on_each_pair's_order": {"agree": 1, "disagree": 0}, "mean_difference": 8.5, "mean_absolute_difference_as_percent_of_the_mean_size": 4.9, "mean_absolute_difference_in_changes_between_members_as_percent_of_their_mean_size": 5.9}, "PBEsol against r²SCAN+rVV10": {"on_each_member's_sign": {"agree": 2, "disagree": 0}, "on_each_pair's_order": {"agree": 1, "disagree": 0}, "mean_difference": -3.25, "mean_absolute_difference_as_percent_of_the_mean_size": 1.9, "mean_absolute_difference_in_changes_between_members_as_percent_of_their_mean_size": 11.1}, "LDA against r²SCAN+rVV10": {"on_each_member's_sign": {"agree": 2, "disagree": 0}, "on_each_pair's_order": {"agree": 1, "disagree": 0}, "mean_difference": -2.1, "mean_absolute_difference_as_percent_of_the_mean_size": 1.2, "mean_absolute_difference_in_changes_between_members_as_percent_of_their_mean_size": 16.3}, "HSE06 against r²SCAN+rVV10": {"on_each_member's_sign": {"agree": 2, "disagree": 0}, "on_each_pair's_order": {"agree": 1, "disagree": 0}, "mean_difference": 23.9, "mean_absolute_difference_as_percent_of_the_mean_size": 13.8, "mean_absolute_difference_in_changes_between_members_as_percent_of_their_mean_size": 12.6}}}, {"quantity": "the barrier on the lowest free path found, in meV per formula unit", "methods_and_checks": ["DFT, from structures that the learned potential PET-MAD proposed. Each semilocal functional has its own relaxations, and any other method is a single point on those of r²SCAN+rVV10. A film is a bulk cell, strained from its own composition's stress-free polar phase. A barrier is its top over the starting state, so it leaves out the larger climb from any lower structure on the way. On a free path the rows of atoms needn't reverse in step, so its barrier depends on the cell's size. The main method is r²SCAN+rVV10. The other methods have only the saddle that is highest in the main one. Barriers have no measured values. The nearest checks against measurements follow, for r²SCAN+rVV10. The steepest slope of a uniform reversal's energy against its polarisation, on the route where it's least, against the coercive fields along c of (111) HfO2 films with Ce, Y or Zr: 7.7 times as large on 5 values (mark 50%). This missed our marks. Films switch by nuclei and moving walls."], "members": [{"member": "Hf0.5Zr0.5O2", "note": "Not every route had a reversed state to search towards.", "r²SCAN+rVV10": 60.8, "r²SCAN": 61.1, "PBEsol": 56.7, "LDA": 56.5, "HSE06": 61.4}, {"member": "HfO2", "note": "Its own record lists a doubt. In LDA no saddle was found near the free path's top, so it has no value there.", "r²SCAN+rVV10": 41.0, "r²SCAN": 41.3, "PBEsol": 37.4, "HSE06": 39.3}, {"member": "ZrO2", "note": "No value, for a reason that its own record gives."}], "agreement": {"margin": 2.0, "all methods": {"on_each_member's_sign": {"agree": 2, "disagree": 0}, "on_each_pair's_order": {"agree": 1, "disagree": 0}}, "r²SCAN against r²SCAN+rVV10": {"on_each_member's_sign": {"agree": 2, "disagree": 0}, "on_each_pair's_order": {"agree": 1, "disagree": 0}, "mean_difference": 0.3, "mean_absolute_difference_as_percent_of_the_mean_size": 0.6, "mean_absolute_difference_in_changes_between_members_as_percent_of_their_mean_size": 0.0}, "PBEsol against r²SCAN+rVV10": {"on_each_member's_sign": {"agree": 2, "disagree": 0}, "on_each_pair's_order": {"agree": 1, "disagree": 0}, "mean_difference": -3.85, "mean_absolute_difference_as_percent_of_the_mean_size": 7.6, "mean_absolute_difference_in_changes_between_members_as_percent_of_their_mean_size": 2.5}, "HSE06 against r²SCAN+rVV10": {"on_each_member's_sign": {"agree": 2, "disagree": 0}, "on_each_pair's_order": {"agree": 1, "disagree": 0}, "mean_difference": -0.55, "mean_absolute_difference_as_percent_of_the_mean_size": 2.3, "mean_absolute_difference_in_changes_between_members_as_percent_of_their_mean_size": 11.6}}}, {"quantity": "the polarisation that reverses across the cation planes, in μC/cm²", "methods_and_checks": ["DFT, from structures that the learned potential PET-MAD proposed. Each semilocal functional has its own relaxations, and any other method is a single point on those of r²SCAN+rVV10. A film is a bulk cell, strained from its own composition's stress-free polar phase. The nearest checks against measurements follow, for r²SCAN+rVV10. The polarisation by the tetragonal route, against spontaneous ones inferred from Y-doped HfO2 films: 12% off on 3 values (mark 20%). This met our marks. That polarisation, against √3 times the remanent one of (111) HfO2 films with Ce, Y or Zr: 2.1 times as large on 5 values (mark 20%); the changes are 46% off; 2 of 2 go the right way. This missed our marks. A remanent value counts only the part of a film that is polar and switches."], "members": [{"member": "Hf0.5Zr0.5O2", "r²SCAN+rVV10": 69.8, "r²SCAN": 70.2, "PBEsol": 69.9, "LDA": 71.5}, {"member": "HfO2", "r²SCAN+rVV10": 69.4, "r²SCAN": 70.0, "PBEsol": 69.4, "LDA": 70.4}, {"member": "ZrO2", "note": "No value, as the reversed state relaxed to a structure nearer to the tetragonal phase."}], "agreement": {"margin": 0.3, "all methods": {"on_each_member's_sign": {"agree": 2, "disagree": 0}, "on_each_pair's_order": {"agree": 0, "disagree": 0, "too_close_to_tell": 1}}, "r²SCAN against r²SCAN+rVV10": {"on_each_member's_sign": {"agree": 2, "disagree": 0}, "on_each_pair's_order": {"agree": 0, "disagree": 0, "too_close_to_tell": 1}, "mean_difference": 0.5, "mean_absolute_difference_as_percent_of_the_mean_size": 0.7, "mean_absolute_difference_in_changes_between_members_as_percent_of_their_mean_size": 50.0}, "PBEsol against r²SCAN+rVV10": {"on_each_member's_sign": {"agree": 2, "disagree": 0}, "on_each_pair's_order": {"agree": 1, "disagree": 0}, "mean_difference": 0.05, "mean_absolute_difference_as_percent_of_the_mean_size": 0.1, "mean_absolute_difference_in_changes_between_members_as_percent_of_their_mean_size": 25.0}, "LDA against r²SCAN+rVV10": {"on_each_member's_sign": {"agree": 2, "disagree": 0}, "on_each_pair's_order": {"agree": 1, "disagree": 0}, "mean_difference": 1.35, "mean_absolute_difference_as_percent_of_the_mean_size": 1.9, "mean_absolute_difference_in_changes_between_members_as_percent_of_their_mean_size": 175.0}}}]}